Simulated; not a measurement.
{"formula": "Ag2CdSnS4", "space_group": "I-42m", "property": "surface energy and band edges", "of": {"face": "(1 0 3)", "terminations": ["S, with Sn at 0.41 Å beneath it as cut", "Ag, with S at 0.47 Å beneath it as cut"]}, "method": {"name": "r²SCAN+rVV10 on a slab, with HSE06 for the band edges that are marked so", "program": "dft", "known_error": "In our tests on ten faces, ionisation energies were on average 0.4 eV off in HSE06 and 0.8 in r²SCAN, and up to 1.1 and 1.7 too low (MgO), and seven faces' affinities 0.3 and 0.4 eV off on average, and up to 0.9 and 1.2; the surface energy is untested."}, "notes": ["The cut breaks 6.7 Ag–S (2.53 Å), 1.7 Cd–S (2.55 Å) and 1.7 Sn–S (2.42 Å) bonds per nm², for the two new faces together.", "The slab's two sides differ, so its energy and stress are their means, and any pair of numbers is in the order of the terminations.", "The slab is bare and stoichiometric. A learned potential (PET-OMat) chose its cut and starting positions, from which r²SCAN+rVV10 relaxed it, with its middle held. A reconstruction may have been missed.", "The values leave out spin–orbit coupling.", "The remaining notes are on the crystal's structure and ground state.", "r²SCAN+rVV10 puts Cu's and Ag's filled d levels too high, so such a compound's gap is typically 0.6 to 1.1 eV too narrow, and can close."], "caution": "Some of these results are doubtful; see the notes after them.", "values": {"mean_surface_energy_J_per_m2": 0.57, "ionisation_energy_eV": [5.83, 5.74], "electron_affinity_eV": [5.22, 5.13], "ionisation_energy_hse06_eV": [6.25, 6.18], "electron_affinity_hse06_eV": [4.94, 4.86], "mean_tensile_surface_stress_averaged_over_directions_N_per_m": 0.3, "outer_atoms_move_out_from_slab_middle_A": [{"S": -0.14}, {"Ag": -1.02}]}, "structure": {"cell": {"a": 5.705, "c": 11.887}, "sites": [["Ag", "4d", 0, 0.5, 0.25], ["Cd", "2a", 0, 0, 0], ["Sn", "2b", 0, 0, 0.5], ["S", "8i", 0.24, 0.24, 0.3784]], "relaxed_in": "r²SCAN+rVV10", "starting_structure": "a calculated one from the Alexandria database", "slab": {"atoms": 48, "thickness_A": 19.5, "surface_cell": {"a": 5.7, "b": 10.8, "gamma": 105.3}}}, "ground_state": {"method": "r²SCAN+rVV10", "program": "dft", "energy_above_hull_meV_per_atom": 13, "magnetic_order": "none"}, "notes_on_the_results": {"notes": ["Relaxing moves Ag atoms by up to 1.2 Å, so the values are of a face that has rearranged, and may no longer end as it was cut.", "Another cut of this face, which the learned potential puts about as low or lower, wasn't calculated to the end or failed a check.", "The remaining notes are on the crystal's structure and ground state.", "Another structure of this formula, one from OQMD in space group Pc, lies 7 meV per atom below the crystal."]}, "run_times": {"this_property": ["The learned potential PET-OMat, first guess at the structure, which DFT may not use (8 atoms): 16 s on 4 vCPUs (AMD EPYC).", "The learned potential PET-OMat, screening and relaxations of candidate slabs, 3 runs (at most 128 atoms): from 35 s (1 face) to 4.8 min (13 faces) on 16 vCPUs, summing to 6.6 min.", "r²SCAN+rVV10 relaxation in a fixed cell, 6 runs (cell with vacuum): from 21 s (24 atoms, 16 k-points, 4 steps) to 2.1 min (64 atoms, 8 k-points, 6 steps) on 16 vCPUs (AMD EPYC), summing to 5.9 min.", "r²SCAN+rVV10 single point, 13 runs: from 10 s (8 atoms, 170 k-points) to 6.5 min (96 atoms, 25 k-points, cell with vacuum) on 16 vCPUs (AMD EPYC), summing to 18 min.", "r²SCAN+rVV10 single point, 4 runs: from 21 s (8 atoms, 150 k-points) to 46 s (40 atoms, 3 k-points, cell with vacuum) on 4 vCPUs (AMD EPYC), summing to 2.1 min.", "r²SCAN+rVV10 single point with band energies, 3 runs (cell with vacuum): from 51 s (32 atoms, 25 k-points, bands at 28 k-points) to 3.2 min (64 atoms, 10 k-points, bands at 18 k-points) on 16 vCPUs (AMD EPYC), summing to 5.7 min.", "r²SCAN+rVV10 single point with band energies, 2 runs (8 atoms, bands at 1 k-point): 11 s (75 k-points) and 12 s (5×5×5 k-mesh) on 4 vCPUs (AMD EPYC).", "HSE06 single point with band energies (8 atoms, 75 k-points, bands at 1 k-point): 21 s on 16 vCPUs (AMD EPYC).", "HSE06 single point, 3 runs (cell with vacuum): from 4.5 min (24 atoms, 9 k-points) to 27 min (40 atoms, 3 k-points) on 16 vCPUs (AMD EPYC), summing to 47 min.", "Together these used 22 vCPU-hours.", "These runs were for 4 cuts of its faces together."]}}